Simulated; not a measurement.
{"formula": "BaAl2O(BO3)2", "space_group": "R32", "property": "point defect", "of": {"defect": "La on Ba's site"}, "method": {"name": "HSE06 supercell at one k-point, with the atoms held where r²SCAN left them after a search in PBEsol, and corrected for its size", "program": "VASP 6.6.1, with our DFT code for the band gap and the permittivities, and pydefect 0.10.1 for the correction", "known_error": "Twenty donors' levels were 0.13 eV from measured ones on average, but the eight deeper than 0.1 eV were 0.3 off and the worst 1.2."}, "notes": ["Charges from +1 to −3 were calculated, in a supercell of 48 atoms whose images lie 10.0 Å apart. There, at one mean-value k-point, away from Γ, VASP relaxed 20 defect structures with PBEsol, and then, with r²SCAN, the best at each charge that the defect held. A relaxation stops, often at its first step in the second functional, once it is predicted to gain under 4 meV more in the first or 8 meV in the second, and that gain is counted. One that runs out of steps may have up to 50 meV left. The size correction (after Kumagai and Oba) uses a static permittivity of 4.9 to 6.2 by axis.", "Where La has a partly filled d or f shell, its levels are less sure, since its structures and spins come from semilocal functionals, and a hybrid too can misplace such a shell.", "Only the nearest neighbours are listed, so longer bonds may be left out.", "The remaining notes are on the crystal's structure and ground state.", "The gap in r²SCAN is typically 20 to 30% too narrow, by our tests."], "caution": "Some of these results are doubtful; see the notes after them.", "values": {"host_band_gap_eV": 6.39, "stable_charges": null, "transition_levels": [{"charges": "+1/0", "above_valence_band_eV": null, "below_conduction_band_eV": null}]}, "structure": {"cell": {"a": 5.022, "c": 24.519}, "sites": [["Ba", "3a", 0, 0, 0], ["Al", "6c", 0, 0, 0.4315], ["B", "6c", 0, 0, 0.2632], ["O", "3b", 0, 0, 0.5], ["O", "18f", 0.0269, 0.5748, 0.9328]], "relaxed_in": "r²SCAN", "starting_structure": "a calculated one from the Materials Project"}, "ground_state": {"method": "r²SCAN", "program": "our DFT code", "energy_above_hull_meV_per_atom": 18, "magnetic_order": "none"}, "notes_on_the_results": {"notes": ["VASP then ran HSE06 on two of the defect's structures and on the perfect cell, with the atoms held. Those are the states that were stable in r²SCAN or might become so, with any other spin that lay lowest in PBEsol but that neither of the two could hold, and the hybrid hasn't tested any other charge. The valence-band top is the perfect cell's highest level, moved by r²SCAN's step from its k-point to the true top, and the gap of 6.4 eV is HSE06's by our DFT code.", "The study in r²SCAN has these doubts. At a charge of 0 the electron settles on La, whose empty 4f levels r²SCAN puts too low, so that charge's energy and levels aren't settled. The hybrid ran only on its structures, so a level beside a charge of 0 isn't settled here either.", "As the Fermi level rises through the gap, the defect's charge seems to go from +1 to 0. (+1/0) isn't settled: at a charge of 0, the study in r²SCAN, with self-interaction taken out, traps its electron, and the hybrid binds it less than that study does, and by under 0.6 eV if at all, on a structure from that study. It isn't known whether the defect can turn negative.", "Counting from the valence-band top, the study from r²SCAN's energies, in the same gap, has (+1/0) at 3.45 eV. That study's energy at a charge of 0 isn't plain r²SCAN's, whose self-interaction tends to spread a carrier. The trapped electron's energy is taken from its orbital, as calculated in the same structure without that carrier. Not all of that study's levels are settled.", "At a charge of +1, it has 12 O at 2.61 to 3.28 Å, where Ba had 12 O at 2.75 to 3.27 Å.", "With self-interaction taken out, the study in r²SCAN traps an electron 2.93 eV from the conduction-band bottom, at a charge of 0. Methods can differ by half an eV or more on such a carrier, even on one structure.", "These further numbers aren't settled. A state at a charge of 0 isn't counted, since a carrier is bound less than in r²SCAN with its self-interaction taken out. If it is counted, then by HSE06's own states, at +1 and 0, (+1/0) lies 0.54 eV below the conduction-band bottom.", "No starting structure put a second electron into the first one's distortion, so a state with two may lie lower than any here, which would deepen its level or add one.", "HSE06 often makes so wide a gap too narrow, by a few tenths of an eV or, in the widest, by over 2 eV, so levels may lie further from one edge or both than is given, and one just inside the true gap may be missed."]}, "run_times": {"this_property": ["Our DFT code, r²SCAN single point (12 atoms, 64 k-points): 7 s on 4 vCPUs (AMD EPYC).", "Our DFT code, HSE06 single point with band energies (12 atoms, 32 k-points, bands at 1 k-point): 22 s on 16 vCPUs (AMD EPYC).", "Our DFT code, r²SCAN single point with band energies (12 atoms, 108 k-points, bands at 4 k-points): 10 s on 4 vCPUs (AMD EPYC).", "Our DFT code, r²SCAN DFPT Γ-point phonons, permittivity and Born charges with their ground state (12 atoms, 64 k-points, further k-points of its own for the field's response): 19 s on 16 vCPUs (AMD EPYC).", "pydefect, finite-size charge corrections, 27 runs: 2 to 5 s each on 4 vCPUs, summing to 82 s.", "Its runs, timed or not, include those on the perfect crystal, and the semilocal search for the defect's structures."]}}